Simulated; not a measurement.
{"formula": "Ag2ScGaSe4", "space_group": "I-4", "property": "lattice thermal conductivity", "of": {"temperature_K": 600}, "method": {"name": "the phonons' Boltzmann equation with three-phonon, four-phonon and isotope scattering, and wave-like tunnelling between branches, on forces from r²SCAN+rVV10", "program": "The DFT code, phono3py 4.13 and FourPhonon 1.3, with our own scripts for the force constants", "known_error": "In our tests near 300 K, some in PBEsol, crystals that were too anharmonic for this method or had imaginary modes came out at 0.3 to 4 times the measured value."}, "notes": ["The crystal is taken as perfectly ordered, and any mixing of its elements on one kind of site, as in a solid solution, would usually lower the conductivity, and greatly if their masses differ widely.", "An element's sites are numbered in the order in which the structure lists them.", "Wavevectors q are in the reciprocal axes of the conventional cell.", "The remaining notes are on the crystal's structure and ground state.", "r²SCAN+rVV10 puts Cu's and Ag's filled d levels too high, so such a compound's gap is typically 0.6 to 1.1 eV too narrow, and can close."], "caution": "Some of these results are doubtful; see the notes after them.", "values": {"conductivity_W_per_m_K": null}, "structure": {"cell": {"a": 5.967, "c": 11.615}, "sites": [["Ag", "2a", 0, 0, 0], ["Ag", "2c", 0, 0.5, 0.25], ["Sc", "2b", 0, 0, 0.5], ["Ga", "2d", 0, 0.5, 0.75], ["Se", "8g", 0.2278, 0.263, 0.63]], "relaxed_in": "r²SCAN+rVV10", "starting_structure": "a calculated one from the Alexandria database"}, "ground_state": {"method": "r²SCAN+rVV10", "program": "dft", "energy_above_hull_meV_per_atom": 101, "magnetic_order": "none"}, "notes_on_the_results": {"notes": ["The conductivity isn't settled, since in displacements as large as thermal motion's at 600 K the cubic forces are 33.1% of the harmonic ones, and we trust force constants of the lattice at rest only up to 30%. The fitted force constants give no imaginary phonon.", "Its phonons' widths are on average 25.6% of their frequencies, counting none as over 100%, where we trust this perturbation theory only up to 8%. Without four-phonon scattering, whose calculated rates are unsure once they are so high, the mean width would be 11.6%. The solution itself came to 0.33 W/(m K), as a mean over directions. That and the figures below may be far off, and count as no values. In our tests, crystals that were too anharmonic mostly came out at 0.4 to 0.9 times their measured conductivities, but CuI at 4 times. The force constants were fitted to the forces in 178 randomly displaced supercells, with Born charges found by perturbation theory with r²SCAN.", "By direction, the solution came to 0.33 W/(m K) in the plane of a and b, and 0.34 along c.", "The heat capacity is 1.58 MJ/(m³ K). In displacements as large as classical thermal motion's, the cubic forces are 33% of the harmonic ones. The strongest bonds set that figure, which says little of a loosely held atom. Over all the modes, most of which carry little heat, the phonons' widths are on average 25.6% of their frequencies, and would be 11.6% without four-phonon scattering. Four-phonon collisions make 54% of the scattering of those that carry the heat.", "Half of the heat is carried by phonons below 40 cm⁻¹, and nine tenths below 120, in a spectrum that reaches 307 and whose widest gap runs from 207 to 236. Half is carried by free paths of over 0.71 nm, in modes that hold 2.4% of the heat capacity. Half is carried by phonons that are faster than 1.2 km/s, and half by those that live longer than 0.55 ps. These medians follow whichever modes still carry the heat, so more scattering can raise them.", "By frequency, in steps of 20 cm⁻¹ from zero, the shares of the heat are 19, 31, 12, 9, 16, 3, 2, 1, 1 and 3%, with 4% above 200. By branch, counted from the lowest at each wavevector, the first 6 carry 13, 9, 6, 6, 22 and 6%, and the other 18 together 39%.", "These are the 8 modes with the largest shares of the heat on this mesh of 1,210 wavevectors, each with its number of equivalent wavevectors, its frequency, speed and lifetime, and their joint share: branch 5 at q = (0, 0, 1/5), ×2, 21 cm⁻¹, 3.4 km/s, 7.1 ps, 6.2%; branch 5 at q = (1/11, 0, 1/5), ×8, 28 cm⁻¹, 3.0 km/s, 1.6 ps, 3.6%; branch 1 at q = (1/11, 0, 0), ×4, 7 cm⁻¹, 1.4 km/s, 14 ps, 3.4%; branch 5 at q = (1/11, 1/11, 0), ×4, 27 cm⁻¹, 3.4 km/s, 2.2 ps, 3.0%; branch 5 at q = (1/11, 1/11, 1/5), ×8, 34 cm⁻¹, 2.7 km/s, 1.1 ps, 1.7%; branch 1 at q = (1/11, 0, 1/5), ×8, 9 cm⁻¹, 1.0 km/s, 5.7 ps, 1.5%; branch 1 at q = (1/11, 1/11, 0), ×4, 8 cm⁻¹, 1.1 km/s, 10 ps, 1.3%; branch 1 at q = (1/11, 1/11, 1/5), ×8, 10 cm⁻¹, 1.1 km/s, 5.1 ps, 1.2%. The modes nearest Γ also stand for the longer waves that the mesh misses, so their shares, and those of the lowest frequencies, depend on the mesh. The four-phonon rates are sampled at random, so the lifetime and share of a mode that is scattered mostly that way can be far off.", "It would be 48% higher without four-phonon scattering, the same with one isotope of each element, and the same by relaxation times, which treat every collision as resisting the flow. Tunnelling between modes gives 74% of it, or 0.25 W/(m K), which is left out of the shares of the heat above. Our own correction for the longest sound waves, which phono3py's mesh samples poorly, gives 3% of the conductivity. In grains of 100 nm, whose walls scatter every phonon, it is 0.33 W/(m K), or 100% as much. That includes 0.25 W/(m K) of tunnelling, which was calculated again with the walls' scattering added to the modes' widths. Of the heat in those grains, tunnelling aside, half is carried below 42 cm⁻¹ and nine tenths below 121, and the lowest three branches carry 27%. Tunnelling isn't calculated again for the mean values without four-phonon scattering and with one isotope of each element, but is held at 0.25 W/(m K).", "By the fitted force constants, the lowest optical mode at Γ is 19 cm⁻¹, moving the atoms mostly perpendicular to c, with 63% of its kinetic energy on Ag (33% on Ag2 and 30% on Ag1) and 32% on Se; and the lowest mode of the waves that double the cell, at q = (1/2, 0, 1/2), is 19 cm⁻¹, with 68% of its kinetic energy on Ag (43% on Ag2 and 25% on Ag1) and 31% on Se. Under 40 cm⁻¹ the fit can be off by tens of cm⁻¹, and can hide a weak instability. A mode can be low because its atoms are heavy, so these shares needn't show which atom is held most loosely.", "At 600 K its phonons are strongly damped. Heat then also shifts their frequencies, which is left out, and can change the value by a third or more.", "A separate calculation of its harmonic spectrum, by frozen waves, found no imaginary mode at its own wavevectors."]}, "run_times": {"this_property": ["Drawing of randomly displaced supercells: 1 s on 4 vCPUs (AMD EPYC).", "r²SCAN+rVV10 single point, 144 runs: from 7 s (32 atoms, 12 k-points) to 39 s (40 atoms, 12 k-points) on 16 vCPUs, summing to 36 min.", "r²SCAN+rVV10 single point, 38 runs (24 atoms): from 20 s (9 k-points) to 35 s (12 k-points) on 4 vCPUs (Intel Xeon), summing to 17 min.", "r²SCAN DFPT permittivity and Born charges with their ground state (8 atoms, 75 k-points, further k-points of its own for the field's response): 51 s on 16 vCPUs (Intel Xeon).", "phono3py and FourPhonon, phonon Boltzmann transport with three-phonon scattering and randomly sampled four-phonon processes, after a fit of force constants to given forces (8 atoms, 1,210 three-phonon q-points): 2.2 min on 16 vCPUs (AMD EPYC).", "Together these used 12 vCPU-hours."]}}